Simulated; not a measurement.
{"formula": "CsKLi2Te2", "space_group": "P4mm", "property": "refractive index and optical absorption", "method": {"name": "r²SCAN+rVV10 by independent particles, moved to HSE06's gap, without excitons, local fields, phonons or spin–orbit coupling", "program": "dft", "known_error": "In our tests on 54 crystals with direct gaps over 1.2 eV, it missed the refractive index measured below the gap by 3% on average, while Abbe numbers were about a quarter too high, and absorption near the edge was often only half the measured."}, "notes": ["If p, d or f levels of Te form a band edge, spin–orbit coupling mixes them, which can shrink the spread between polarisations.", "The onsets share the error of HSE06's gap. In our tests on 150 semiconductors to which it gave 1 to 4 eV, HSE06 missed the measured gap by 0.3 eV on average, and was up to about 1 eV too narrow in ionic ones.", "The remaining notes are on the crystal's structure and ground state.", "The gap in r²SCAN+rVV10 is typically 20 to 30% too narrow, by our tests.", "With spin–orbit coupling a gap in r²SCAN+rVV10 is usually too narrow, so it needn't be nearer the real one than the gap without."], "caution": "Some of these results are doubtful; see the notes after them.", "values": {"refractive_index_at_long_wavelengths": 2.12, "electronic_permittivity": 4.48, "refractive_index_at_589_nm": 2.25, "refractive_index_at_589_nm_by_polarisation": {"across c": 2.24, "along c": 2.25}, "birefringence_at_long_wavelengths": 0.006, "birefringence_at_589_nm": 0.009, "abbe_number": 11, "onset_of_direct_absorption_at_1_per_μm_eV": 3.11, "onset_above_band_gap_eV": 0.12, "onset_of_direct_absorption_at_10_per_μm_eV": 3.6, "direct_absorption_at_589_nm_per_μm": 0, "efficiency_of_an_ideal_solar_cell_0.5_μm_thick_by_direct_absorption_percent": 3.2}, "structure": {"cell": {"a": 4.912, "c": 8.124}, "sites": [["Cs", "1a", 0, 0, 0], ["K", "1b", 0.5, 0.5, 0.338], ["Li", "2c", 0.5, 0, 0.6498], ["Te", "1a", 0, 0, 0.4625], ["Te", "1b", 0.5, 0.5, 0.8275]], "relaxed_in": "r²SCAN+rVV10", "starting_structure": "a calculated one from the Open Quantum Materials Database"}, "ground_state": {"method": "r²SCAN+rVV10", "program": "dft", "energy_above_hull_meV_per_atom": 18, "magnetic_order": "none"}, "notes_on_the_results": {"notes": ["Every transition is moved up by 0.31 eV, which makes the least direct gap 3.07 eV, as in HSE06. The band gap in HSE06 is 2.99 eV, and without phonons nothing is absorbed between the two.", "The transition across r²SCAN+rVV10's least direct gap, at Γ, is allowed: its Kane energy 2|p|²/m is 4.22 eV, as a mean over polarisations (6.3 across c and 0.00 along c). That is summed over the 2 transitions within about 0.03 eV of the lowest.", "Some polarisation reaches 1 per μm at 3.09 eV, and at 3.30 eV all of them do, a spread of 0.22 eV. By axis, it is first reached at 3.09 eV across c and 3.30 eV along c.", "Up to 10 eV, the mean ε₂, smoothed by 0.1 eV, has peaks of 7.9 at 4.6 eV and 11 at 5.8 eV.", "Sunlight (AM1.5G) offers 1.9 mA/cm² above the band gap of 2.99 eV, of which a film 500 nm thick on a mirror, with no reflection at its front, absorbs 1.3 by direct transitions. With only the radiative loss of a perfect absorber with that gap, a film's efficiency would be 3.2%.", "Spin–orbit coupling, which is left out, narrows the least direct gap by 0.28 eV, and may move the onsets by as much."]}, "run_times": {"this_property": ["HSE06 single point with band energies (6 atoms, 75 k-points, bands at 2 k-points): 14 s on 16 vCPUs (Intel Xeon).", "r²SCAN+rVV10 single point with independent-particle optics (6 atoms, 96 k-points, 48-point k-mesh for the optics, 63 bands, k·p interpolation between the k-points): 36 s on 4 vCPUs (Intel Xeon).", "r²SCAN+rVV10 single point with independent-particle optics (6 atoms, 96 k-points, 1 k-point for the optics, 15 empty bands): 19 s on 4 vCPUs (Intel Xeon).", "Together these used 7.4 vCPU-minutes."]}}